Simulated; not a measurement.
{"formula": "La2MgTiO6", "space_group": "R-3", "property": "lattice thermal conductivity", "of": {"temperature_K": 300}, "method": {"name": "harmonic phonons by finite displacements in r²SCAN", "program": "Our DFT code for the forces and phonopy 4.13 for the interpolation, with our own scripts for the force constants and sums", "known_error": "In our tests of r²SCAN, 11 of 136 crystals with a measured structure had an imaginary mode, and in 7 crystals whose lowest mode was at 20i to 73i cm⁻¹, VASP's lay within 9 cm⁻¹ of it."}, "notes": ["The remaining notes are on the crystal's structure and ground state.", "In a wide-gap oxide of Ti, V, Nb, Ta, Mo or W, the gap in r²SCAN is typically 0 to 15% below the measured edge of absorption, by our tests."], "caution": "Some of these results are doubtful; see the notes after them.", "structure": {"cell": {"a": 5.591, "c": 13.459}, "sites": [["La", "6c", 0, 0, 0.2499], ["Mg", "3a", 0, 0, 0], ["Ti", "3b", 0, 0, 0.5], ["O", "18f", 0.0101, 0.4348, 0.2487]], "relaxed_in": "r²SCAN", "starting_structure": "a calculated one from the Open Quantum Materials Database"}, "values": {"conductivity_W_per_m_K": null}, "ground_state": {"method": "r²SCAN", "program": "our DFT code", "energy_above_hull_meV_per_atom": 6, "magnetic_order": "none"}, "notes_on_the_results": {"notes": ["No conductivity was calculated, since the Boltzmann equation needs every phonon to be real.", "There are imaginary modes at 1 of the 4 wavevectors that were calculated. The lowest calculated mode is 28i cm⁻¹ at Γ. It has 80% of its kinetic energy on O and 20% on La. O moves furthest. So the crystal would distort at 0 K, unless zero-point motion prevents it. Heat can make such a structure stable, which harmonic phonons can't show.", "The remaining notes are on the crystal's structure and ground state.", "The crystal lies 6 meV per atom above another structure of this formula, a measured one (COD 1521493) in space group P2_1/c."]}, "run_times": {"this_property": ["Our DFT code, r²SCAN single point, 51 runs: from 10 s (10 atoms, 4×4×4 k-mesh) to 41 s (20 atoms, 32 k-points) on 4 vCPUs, summing to 20 min.", "Our DFT code, r²SCAN DFPT permittivity and Born charges with their ground state (10 atoms, 4×4×4 k-mesh, further k-points of its own for the field's response): 9 s on 16 vCPUs (AMD EPYC).", "phonopy, phonon spectrum and thermal properties from given force constants (10 atoms): 3 s on 4 vCPUs (AMD EPYC).", "phonopy, phonon density of states from given force constants (10 atoms): 2 s on 4 vCPUs (AMD EPYC).", "Together these used 84 vCPU-minutes."]}}